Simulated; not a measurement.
{"formula": "MgIn", "space_group": "Pmma", "property": "relaxed structure and formation energy", "method": {"name": "r²SCAN", "program": "dft", "known_error": "On alloys and other crystals with few anions or none in our tests, it missed measured formation enthalpies by 0.05 eV per atom and volumes by 1.5% on average. Its competing phases and elements may have used any of our builds. Put on one zero, their energies agreed within 0.13 meV per atom in nine of ten, but about one magnetic run in fifty ended in another state."}, "notes": ["A learned potential took the relaxation's first steps, and DFT finished it. No distortion of lower symmetry was looked for, except any that an order of spins or orbitals brings, so the crystal may be unstable against one.", "The hull is built from a list of measured and predicted phases of these elements, in the same method. Most of those were relaxed by a learned potential and then loosely by DFT, which in a few left the potential's cell as it was.", "The states at the Fermi level are averaged over about 0.1 eV.", "The formation energy is relative to hcp Mg and tetragonal In."], "values": {"formation_energy_eV_per_atom": -0.115, "energy_above_hull_meV_per_atom": 21, "cohesive_energy_eV_per_atom": 2.17, "band_gap_eV": 0.0, "states_at_fermi_level_per_eV_per_atom": 0.32, "unenhanced_sommerfeld_coefficient_mJ_per_K2_per_mol_of_atoms": 0.76, "density_g_per_cm3": 5.06, "volume_Å3_per_atom": 22.83, "magnetic_order": "none", "dimensions_of_bonding": 3, "is_polar": false, "nearest_neighbours_Å": {"Mg–In": 3.1}, "neighbours": {"Mg": "8 In (2 at 3.10, 2 at 3.13 and 4 at 3.17 Å) and 4 Mg (2 at 3.26 and 2 at 3.28 Å) [anticuboctahedron]", "In": "8 Mg (2 at 3.10, 2 at 3.13 and 4 at 3.17 Å) and 4 In (2 at 3.26 and 2 at 3.30 Å) [anticuboctahedron]"}, "lowest_mixture_of_other_formulas": [{"formula": "Mg11In13", "space_group": "Cmmm", "share_of_atoms": 0.8, "formation_energy_eV_per_atom": -0.126, "structure_is_by_analogy": true}, {"formula": "Mg2In", "space_group": "P-62m", "share_of_atoms": 0.2, "formation_energy_eV_per_atom": -0.13, "structure_is_from": "the Materials Project"}], "energy_above_that_mixture_meV_per_atom": 12}, "measured": ["Measured on MgIn (P4/mmm): volume 23.03 Å³/atom (diffraction)."], "structure": {"cell": {"a": 5.268, "b": 3.264, "c": 5.312}, "sites": [["Mg", "2e", 0.25, 0, 0.184], ["In", "2f", 0.25, 0.5, 0.6872]], "relaxed_in": "r²SCAN", "before_relaxation": {"source": "a calculated one from the Materials Project", "space_group": "Pmma", "cell": {"a": 5.279, "b": 3.224, "c": 5.385}, "sites": [["Mg", "2e", 0.25, 0, 0.1894], ["In", "2f", 0.25, 0.5, 0.6915]]}}, "notes_on_the_results": {"notes": ["The crystal lies 21 meV per atom above another structure of this formula, a measured one (COD 1538230) in space group P4/mmm. That structure has a formation energy of −0.136 eV per atom and 22.7 Å³ per atom, and is listed with 2 atoms in its primitive cell. On its own mesh of k-points, that structure's gap is zero in r²SCAN.", "No moments survive from a start with parallel spins."]}, "run_times": {"relaxation_and_ground_state": ["The learned potential PET-MAD, first guess at the structure, which DFT may not use (4 atoms): 20 s on 4 vCPUs (AMD EPYC).", "r²SCAN single point, 3 runs (4 atoms): from 6 s (350 k-points, light settings) to 12 s (350 k-points, spin-polarised, light settings) on 4 vCPUs (Intel Xeon), summing to 26 s.", "r²SCAN relaxation (4 atoms, 400 k-points, 5 steps): 13 s on 4 vCPUs (Intel Xeon).", "r²SCAN relaxation (4 atoms, 2,268 k-points, 7 steps): 24 s on 16 vCPUs (Intel Xeon).", "r²SCAN single point with band energies (4 atoms, 504 k-points, bands at 405 k-points): 10 s on 4 vCPUs (Intel Xeon).", "Together these used 11 vCPU-minutes."]}}